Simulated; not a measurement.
{"formula": "LiTmIn2Cl6", "space_group": "P2_1/c", "property": "refractive index and optical absorption", "method": {"name": "r²SCAN+rVV10 by independent particles, moved to HSE06's gap, without excitons, local fields, phonons or spin–orbit coupling", "program": "our DFT code", "known_error": "We have no test with 4f electrons held in the core, and in our tests on 54 other crystals with direct gaps over 1.2 eV, it missed the refractive index measured below the gap by 3% on average."}, "notes": ["The 4f electrons of Tm are held in the core, so every transition from or to them is missing, and the real crystal can absorb light below these onsets.", "Spin–orbit coupling, which is left out, may lower the onsets.", "The onsets rest on HSE06's gap, which is too narrow in such halides, and leave out excitons, which lower a real edge and so take back part of that error. In our tests on five, that gap lay from 1.5 eV under the measured edge of absorption to 0.3 above it.", "Coordinates of k are in the reciprocal axes of the conventional cell.", "The remaining notes are on the crystal's structure and ground state.", "Tm is calculated as trivalent, with its 4f electrons held in the core, so their moment and levels are left out. Its PAW file is pslibrary's, regenerated with an added f projector that was set by agreement with VASP.", "Tm's empty 4f level may really lie below the conduction band, and narrow the gap.", "The gap in r²SCAN+rVV10 is usually too narrow, unless a real 4f level lies inside it."], "values": {"refractive_index_at_long_wavelengths": 1.98, "electronic_permittivity": 3.93, "refractive_index_at_589_nm": 2.05, "refractive_index_at_589_nm_by_polarisation": {"along b": 2.04, "nearly perpendicular to the bc plane": 2.05, "at 5° from c": 2.05}, "birefringence_at_long_wavelengths": 0.011, "birefringence_at_589_nm": 0.012, "abbe_number": 20, "onset_of_direct_absorption_at_1_per_μm_eV": 4.32, "onset_above_band_gap_eV": 0.06, "onset_of_direct_absorption_at_10_per_μm_eV": 4.61, "direct_absorption_at_589_nm_per_μm": 0, "efficiency_of_an_ideal_solar_cell_0.5_μm_thick_by_direct_absorption_percent": 0.0}, "structure": {"cell": {"a": 7.054, "b": 7.125, "c": 12.369, "beta": 124.63}, "sites": [["Li", "2a", 0, 0, 0], ["Tm", "2d", 0.5, 0, 0.5], ["In", "4e", 0.2441, 0.0425, 0.7479], ["Cl", "4e", 0.1778, 0.2079, 0.4747], ["Cl", "4e", 0.2674, 0.7044, 0.4749], ["Cl", "4e", 0.3023, 0.0051, 0.2489]], "relaxed_in": "r²SCAN+rVV10", "starting_structure": "a calculated one from the Alexandria database"}, "ground_state": {"method": "r²SCAN+rVV10", "program": "our DFT code", "energy_above_hull_meV_per_atom": 8, "magnetic_order_without_4f_moments": "none"}, "notes_on_the_results": {"notes": ["Every transition is moved up by 0.57 eV, which makes the least direct gap 4.32 eV, as in HSE06. The band gap in HSE06 is 4.26 eV, and without phonons nothing is absorbed between the two.", "The transition across r²SCAN+rVV10's least direct gap, at the zone-boundary point k = (0.5, 0.5, −0.5), is allowed: its Kane energy 2|p|²/m is 2.73 eV, as a mean over polarisations. Several states lie at each end, and the Kane energy is summed over those at one end.", "Some polarisation reaches 1 per μm at 4.32 eV, and at 4.53 eV all of them do, a spread of 0.20 eV. The first polarisation lies along b and the last nearly perpendicular to the ab plane, 90° apart.", "Up to 11 eV, the mean ε₂, smoothed by 0.1 eV, has peaks of 3.8 at 5.1 eV and 7.0 at 6.4 eV."]}, "run_times": {"this_property": ["Our DFT code, HSE06 single point with band energies (20 atoms, 12 k-points, bands at 8 k-points): 4.0 min on 16 vCPUs (Intel Xeon).", "Our DFT code, r²SCAN+rVV10 single point with independent-particle optics (20 atoms, 36 k-points, 18-point k-mesh for the optics, 185 bands, k·p interpolation between the k-points): 46 s on 16 vCPUs (Intel Xeon).", "Our DFT code, r²SCAN+rVV10 single point with independent-particle optics (20 atoms, 36 k-points, 1 k-point for the optics, 57 empty bands): 11 s on 16 vCPUs (AMD EPYC).", "Together these used 78 vCPU-minutes."]}}